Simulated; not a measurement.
{"formula": "CsNa3Li12Ge4O16", "space_group": "I4/m", "property": "Raman spectrum", "method": {"name": "harmonic modes at Γ, from force constants, Born charges and Raman tensors by perturbation theory in r²SCAN, with Placzek's formula for a powder's areas at 532 nm and 300 K, off resonance", "program": "The DFT code, with our own scripts for the modes, their symmetries and their areas", "known_error": "In our tests on 40 insulators, half of 110 measured Raman lines were met within 1.4%, and nine in ten within 7%; the line of largest area was the one that is measured strongest in 8 of 10 crystals (whose spectra we took from memory), and no efficiency was set against a measured one."}, "notes": ["Strongest means of largest area. Widths aren't calculated, and a narrow line may stand taller.", "Only a few kinds of bond are examined in naming a mode's motion, so it may also stretch others.", "The remaining notes are on the crystal's structure and ground state.", "The gap in r²SCAN is typically 20 to 30% too narrow, by our tests."], "structure": {"cell": {"a": 11.141, "c": 6.472}, "sites": [["Cs", "2a", 0, 0, 0], ["Na", "2b", 0, 0, 0.5], ["Na", "4d", 0, 0.5, 0.25], ["Li", "8h", 0.0787, 0.284, 0], ["Li", "16i", 0.1013, 0.7662, 0.2547], ["Ge", "8h", 0.2184, 0.5812, 0], ["O", "8h", 0.096, 0.6798, 0], ["O", "8h", 0.1617, 0.4321, 0], ["O", "16i", 0.0894, 0.1938, 0.2748]], "relaxed_in": "r²SCAN", "starting_structure": "a calculated one from the Materials Project"}, "values": {"lines_allowed_by_symmetry": 40, "strongest_line_cm-1": 767, "strongest_line_percent_of_area": 39, "strongest_line_efficiency_1e-9_per_cm_per_sr": 75, "total_efficiency_1e-9_per_cm_per_sr": 190, "lines": [{"frequency_cm-1": 92, "symmetry": "Bg", "area_percent_of_strongest": "<1", "kinetic_energy_and_motion": "O 72%; turns GeO₄ groups"}, {"frequency_cm-1": 103, "symmetry": "Eg", "area_percent_of_strongest": "<1", "kinetic_energy_and_motion": "O 45%, Ge 36%; shifts GeO₄ groups"}, {"frequency_cm-1": 108, "symmetry": "Ag", "area_percent_of_strongest": 2, "kinetic_energy_and_motion": "Ge 58%, O 31%; shifts GeO₄ groups"}, {"frequency_cm-1": 125, "symmetry": "Bg", "area_percent_of_strongest": 6, "kinetic_energy_and_motion": "O 56%, Ge 40%; shifts GeO₄ groups"}, {"frequency_cm-1": 149, "symmetry": "Ag", "area_percent_of_strongest": "<1", "kinetic_energy_and_motion": "O 85%; turns GeO₄ groups"}, {"frequency_cm-1": 151, "symmetry": "Eg", "area_percent_of_strongest": "<1", "kinetic_energy_and_motion": "Na 83%"}, {"frequency_cm-1": 170, "symmetry": "Eg", "area_percent_of_strongest": 19, "kinetic_energy_and_motion": "O 65%, Ge 18%, Li 16%"}, {"frequency_cm-1": 175, "symmetry": "Bg", "area_percent_of_strongest": "<1", "kinetic_energy_and_motion": "Na 51%, Ge 33%"}, {"frequency_cm-1": 180, "symmetry": "Ag", "area_percent_of_strongest": 3, "kinetic_energy_and_motion": "Ge 57%, O 33%; shifts GeO₄ groups"}, {"frequency_cm-1": 193, "symmetry": "Bg", "area_percent_of_strongest": "<1", "kinetic_energy_and_motion": "Ge 38%, Na 31%, O 26%; shifts GeO₄ groups"}, {"frequency_cm-1": 235, "symmetry": "Eg", "area_percent_of_strongest": "<1", "kinetic_energy_and_motion": "O 80%; turns GeO₄ groups"}, {"frequency_cm-1": 238, "symmetry": "Ag", "area_percent_of_strongest": 4, "kinetic_energy_and_motion": "Li 58%, O 29%"}, {"frequency_cm-1": 258, "symmetry": "Eg", "area_percent_of_strongest": 4, "kinetic_energy_and_motion": "Li 54%, O 39%"}, {"frequency_cm-1": 288, "symmetry": "Bg", "area_percent_of_strongest": 7, "kinetic_energy_and_motion": "O 52%, Li 39%"}, {"frequency_cm-1": 322, "symmetry": "Ag", "area_percent_of_strongest": 6, "kinetic_energy_and_motion": "O 49%, Li 46%"}, {"frequency_cm-1": 325, "symmetry": "Bg", "area_percent_of_strongest": 7, "kinetic_energy_and_motion": "Li 77%, O 18%"}, {"frequency_cm-1": 341, "symmetry": "Bg", "area_percent_of_strongest": 2, "kinetic_energy_and_motion": "O 47%, Li 32%, Ge 19%; bends GeO₄ groups"}, {"frequency_cm-1": 341, "symmetry": "Ag", "area_percent_of_strongest": 4, "kinetic_energy_and_motion": "O 64%, Li 35%; bends GeO₄ groups"}, {"frequency_cm-1": 344, "symmetry": "Eg", "area_percent_of_strongest": "<1", "kinetic_energy_and_motion": "Li 56%, O 38%"}, {"frequency_cm-1": 369, "symmetry": "Bg", "area_percent_of_strongest": 4, "kinetic_energy_and_motion": "O 68%, Li 26%; bends GeO₄ groups"}, {"frequency_cm-1": 369, "symmetry": "Ag", "area_percent_of_strongest": 2, "kinetic_energy_and_motion": "O 46%, Li 44%"}, {"frequency_cm-1": 391, "symmetry": "Eg", "area_percent_of_strongest": 5, "kinetic_energy_and_motion": "O 67%, Li 33%; bends GeO₄ groups"}, {"frequency_cm-1": 432, "symmetry": "Ag", "area_percent_of_strongest": 7, "kinetic_energy_and_motion": "O 59%, Li 32%; bends GeO₄ groups"}, {"frequency_cm-1": 437, "symmetry": "Eg", "area_percent_of_strongest": 7, "kinetic_energy_and_motion": "Li 71%, O 25%"}, {"frequency_cm-1": 442, "symmetry": "Bg", "area_percent_of_strongest": 2, "kinetic_energy_and_motion": "Li 62%, O 37%"}, {"frequency_cm-1": 474, "symmetry": "Ag", "area_percent_of_strongest": "<1", "kinetic_energy_and_motion": "Li 83%"}, {"frequency_cm-1": 489, "symmetry": "Eg", "area_percent_of_strongest": "<1", "kinetic_energy_and_motion": "Li 74%, O 24%"}, {"frequency_cm-1": 498, "symmetry": "Bg", "area_percent_of_strongest": "<1", "kinetic_energy_and_motion": "Li 72%, O 25%"}, {"frequency_cm-1": 531, "symmetry": "Bg", "area_percent_of_strongest": "<1", "kinetic_energy_and_motion": "Li 84%"}, {"frequency_cm-1": 534, "symmetry": "Ag", "area_percent_of_strongest": 11, "kinetic_energy_and_motion": "Li 92%"}, {"frequency_cm-1": 549, "symmetry": "Eg", "area_percent_of_strongest": 2, "kinetic_energy_and_motion": "Li 71%, O 26%"}, {"frequency_cm-1": 562, "symmetry": "Bg", "area_percent_of_strongest": "<1", "kinetic_energy_and_motion": "Li 80%, O 18%"}, {"frequency_cm-1": 575, "symmetry": "Ag", "area_percent_of_strongest": 2, "kinetic_energy_and_motion": "Li 74%, O 23%"}, {"frequency_cm-1": 718, "symmetry": "Ag", "area_percent_of_strongest": 1, "kinetic_energy_and_motion": "O 84%; stretches Ge–O antisymmetrically"}, {"frequency_cm-1": 725, "symmetry": "Bg", "area_percent_of_strongest": 10, "kinetic_energy_and_motion": "O 82%, Ge 16%; stretches Ge–O antisymmetrically"}, {"frequency_cm-1": 731, "symmetry": "Eg", "area_percent_of_strongest": 23, "kinetic_energy_and_motion": "O 79%, Ge 20%; stretches Ge–O antisymmetrically"}, {"frequency_cm-1": 739, "symmetry": "Ag", "area_percent_of_strongest": 10, "kinetic_energy_and_motion": "O 79%, Ge 20%; stretches Ge–O antisymmetrically"}, {"frequency_cm-1": 743, "symmetry": "Bg", "area_percent_of_strongest": 2, "kinetic_energy_and_motion": "O 84%, Ge 15%; stretches Ge–O antisymmetrically"}, {"frequency_cm-1": 767, "symmetry": "Ag", "area_percent_of_strongest": 100, "kinetic_energy_and_motion": "O 97%; stretches Ge–O symmetrically"}, {"frequency_cm-1": 784, "symmetry": "Bg", "area_percent_of_strongest": "<1", "kinetic_energy_and_motion": "O 90%; stretches Ge–O"}], "optical_modes_by_where_symmetry_allows_them": {"Raman": "14Ag + 15Bg + 11Eg", "infrared": "12Au + 16Eu", "neither Raman nor infrared": "10Bu"}, "mean_electronic_permittivity": 2.79}, "ground_state": {"method": "r²SCAN", "program": "dft", "energy_above_hull_meV_per_atom": 1, "magnetic_order": "none"}, "notes_on_the_results": {"notes": ["In the vibration at 767 cm⁻¹, with the largest move of an atom taken as 0.1 Å, the first-order changes of length include +0.07 to +0.10 Å for Ge–O (1.75 to 1.78 Å long, and changing most at 1.76), −0.11 to +0.02 Å for Li–O (1.89 to 2.18 Å long, and changing most at 1.89), 0.00 to +0.02 Å for Na–O (2.54 to 2.79 Å long, and changing most at 2.79) and −0.09 Å for Cs–O (2.97 Å long).", "For the three strongest lines, the sites with at least 15% of the kinetic energy are: O3 (61%), O1 (21%) and O2 (15%) in the Ag line at 767 cm⁻¹; O3 (79%) and Ge (20%) in the Eg line at 731 cm⁻¹; O3 (51%), Ge (18%) and Li2 (15%) in the Eg line at 170 cm⁻¹. An element's sites are numbered in the structure's order.", "A separate calculation of its harmonic spectrum, by frozen waves, found no imaginary mode at its own wavevectors."]}, "run_times": {"this_property": ["r²SCAN DFPT Γ-point phonons, permittivity and Born charges with their ground state (36 atoms, 24 k-points, further k-points of its own for the field's response): 67 s on 16 vCPUs (Intel Xeon).", "r²SCAN DFPT Raman tensors and χ⁽²⁾ with their ground state (36 atoms, 3×3×3 k-mesh, further k-points of its own for the field's response): 82 s on 16 vCPUs (Intel Xeon).", "Together these used 40 vCPU-minutes."]}}